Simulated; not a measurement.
{"formula": "Cu3Al", "space_group": "Fm-3m", "property": "Seebeck coefficient against doping and temperature", "of": {"carriers": "electrons"}, "method": {"name": "Boltzmann equation at a constant relaxation time, on HSE06's bands with spin–orbit coupling, as our own script fitted them to its levels and r²SCAN's", "program": "The DFT code and BoltzTraP2 26.3.1", "known_error": "In our tests on five undoped semimetals at 300 K, it had the wrong sign in two, and missed the measured coefficients by 8 to 79 μV/K, while it gave another, Fe₂VAl, a false gap of about 1 eV. In later tests with the DFT code on ScAs and WSi₂, whose bands overlap by over 1 eV, it had the right signs, and missed their small coefficients by up to 7 μV/K. Our only test on a doped crystal whose bands overlap by over 0.1 eV in r²SCAN was Cu₃SbSe₄, which is really a semiconductor, and there it missed measured coefficients by up to 370 μV/K."}, "notes": ["Each mass is that of one parabolic band with as many electrons and the same conductivity or Seebeck coefficient. Those are of the electrons alone, and count the undoped crystal's own among them. The Seebeck mass is null where no such band was found.", "While one sign of carrier conducts, the coefficient depends on how the relaxation time changes with energy, and not on its length. The second set of values has scattering in proportion to the density of states, which in doped crystals missed measurements by more, nearly always falling short, and sometimes had the wrong sign. Among undoped semimetals it had the measured sign in CoSi, NbP, NbAs, TaAs and ScAs, but on r²SCAN's bands not in Fe₂VAl.", "Doping only moves the Fermi level in the static crystal's bands, which is crude at 10²¹ per cm³. Phonon drag and polarons are left out, and whether the crystal can be so doped or so heated isn't calculated.", "The remaining notes are on the crystal's structure and ground state.", "A real form can lie above another if it is made at high pressure or temperature. DFT can also misrank two forms, as r²SCAN puts rutile above anatase, and hcp Co above bcc."], "caution": "Some of these results are doubtful; see the notes after them.", "structure": {"cell": {"a": 5.782}, "sites": [["Cu", "4a", 0, 0, 0], ["Cu", "8c", 0.25, 0.25, 0.25], ["Al", "4b", 0.5, 0.5, 0.5]], "relaxed_in": "r²SCAN", "starting_structure": "a calculated one from the Materials Project"}, "values": {"seebeck_coefficient_microvolt_per_K": null}, "ground_state": {"method": "r²SCAN", "program": "dft", "energy_above_hull_meV_per_atom": 17, "magnetic_order": "none"}, "notes_on_the_results": {"notes": ["The interpolation misses further points by about 12 meV, which is more than our check allows. So the figures are only a guide, and aren't counted as this crystal's values.", "The bands are r²SCAN's, corrected by a fit to HSE06's own levels at 78 k-points. Near the edges the fit misses a point that is left out of it by about 16 meV, on average.", "The bands have an overlap of 7.12 eV, against an overlap of 6.05 eV in r²SCAN with spin–orbit coupling. A narrow gap or an overlap can change much with the method, and these results with it.", "Within 0.3 eV of their bottom, the conduction bands have minima at W (6 valleys). Valleys with a barrier of under 15 meV between them count as one.", "BoltzTraP2 interpolated the bands from 702 k-points that symmetry leaves distinct, and misses further points in and around the overlap by about 12 meV.", "If the real crystal has a gap, even HSE06 may leave it too narrow or closed, since the structure was relaxed without one, which can move the bonds that set it.", "The undoped crystal's own electrons and holes change the coefficient by 10 μV/K or more up to 10²¹ per cm³ at 300 K, up to 10²¹ at 600 K and up to 10²¹ at 900 K, and the second set's often at heavier doping and lower temperature too. Those values, of which some even have their sign reversed, hang on the overlap, and on giving electrons and holes the same relaxation time.", "The undoped values hang on the overlap, and the coefficient above all on the assumption that electrons and holes have the same relaxation time. At 600 and 900 K the two sets disagree even in its sign, so the bands alone don't settle it.", "No doping that was calculated gives the coefficient the carriers' own sign, so they have no power factor.", "The remaining notes are on the crystal's structure and ground state.", "The crystal lies 17 meV per atom above another structure of this formula, one from the Materials Project in space group Pmmn."]}, "run_times": {"this_property": ["r²SCAN+SOC single point with band energies, 9 runs (4 atoms, 1,024 k-points): from 7 s (bands at 4 k-points) to 21 s (bands at 98 k-points) on 4 vCPUs (AMD EPYC), summing to 2.4 min.", "r²SCAN+SOC single point with band energies (4 atoms, 1,024 k-points, bands at 180 k-points): 10 s on 16 vCPUs (AMD EPYC).", "Gaussian-process model of a hybrid's correction to the bands, 4 runs: 2 s each on 4 vCPUs (AMD EPYC), summing to 8 s.", "HSE06+SOC single point with band energies, 3 runs (4 atoms, 5×5×5 k-mesh, light settings): from 3.0 min (bands at 20 k-points) to 4.0 min (bands at 28 k-points) on 16 vCPUs, summing to 11 min.", "BoltzTraP2, band interpolation and Boltzmann transport (4 atoms, 17 bands, 702 irreducible k-points): 60 s on 4 vCPUs (AMD EPYC).", "BoltzTraP2, band interpolation and search for valleys (4 atoms, 17 bands, 702 irreducible k-points): 44 s on 4 vCPUs (AMD EPYC).", "Together these used 3.3 vCPU-hours."]}}